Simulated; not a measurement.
{"formula": "Tl4CdI6", "space_group": "P4/mnc", "property": "the gap and the moments in a hybrid functional", "method": {"name": "a hybrid functional, starting from the crystal as relaxed in r²SCAN+rVV10", "program": "dft", "settings": {"hybrid": "r2SCAN0"}, "run_in": "r²SCAN0", "as_run": ["The DFT code calculated the crystal as relaxed in r²SCAN+rVV10, with no atom moved, in r²SCAN0, which has 25% exact exchange at every range, with the rest of exchange and correlation from r²SCAN."], "in_general": "Bands and any moments are made self-consistent in the hybrid from the ground state's magnetic order, with atoms held and without spin–orbit coupling. The less a crystal screens, the more exact exchange it needs. In our tests against 125 nonmagnetic solids' measured gaps, HSE06 was mostly nearer where PBE0 gave under 5 eV, which averaged 0.5 too wide. PBE0 was nearer above. Beyond 6.5 eV both fell short. The DFT code gives the levels and the moments, and our own scripts find the band edges among them.", "caveats": ["Spin–orbit coupling, which is left out, may narrow this gap. In our tests on 202 insulators with thallium, pooled over methods from PBE and r²SCAN to hybrids and G₀W₀, it took 0.15 eV off the gap in the median, and up to 1.0."]}, "notes": ["The DFT code calculated the crystal as relaxed in r²SCAN+rVV10, with no atom moved, in r²SCAN0, which has 25% exact exchange at every range, with the rest of exchange and correlation from r²SCAN."], "values": {"band_gap_by_r²SCAN0_in_eV": 3.52}, "structure": {"cell": {"a": 9.102, "c": 9.706}, "sites": [["Tl", "8g", 0.1457, 0.6457, 0.25], ["Cd", "2a", 0, 0, 0], ["I", "4e", 0, 0, 0.2933], ["I", "8h", 0.1417, 0.3122, 0]], "relaxed_in": "r²SCAN+rVV10", "starting_structure": "a measured one from the Crystallography Open Database"}, "notes_on_the_results": {"notes": ["Band gap (r²SCAN0): 3.52 eV, direct, at Γ. Spin–orbit coupling, which is left out, may narrow this gap. In our tests on 202 insulators with thallium, pooled over methods from PBE and r²SCAN to hybrids and G₀W₀, it took 0.15 eV off the gap in the median, and up to 1.0. r²SCAN+rVV10's own gap is 2.32 eV, and direct."]}, "run_times": {"this_calculation": ["r²SCAN0 single point with band energies (22 atoms, 3×3×3 k-mesh, bands at 5 k-points): 2.7 min on 32 vCPUs (AMD EPYC)."]}}